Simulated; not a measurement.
{"formula": "C18H15FO", "space_group": "Pc", "property": "relaxed structure and formation energy", "method": {"name": "r²SCAN+rVV10", "program": "dft", "known_error": "On molecular and organic crystals with hydrogen in our tests, none with a Hubbard U, it put 14 formation energies 0.1 eV per atom below their measured enthalpies, and made volumes 5% too small, on average. Its competing phases and elements may have used any of our builds. Put on one zero, their energies agreed within 0.13 meV per atom in nine of ten, but about one magnetic run in fifty ended in another state."}, "notes": ["The hull is built from a list of measured and predicted phases of these elements, in the same method. Most of those were relaxed by a learned potential and then loosely by DFT, which in a few left the potential's cell as it was.", "The formation energy leaves out zero-point energy, which matters with so much hydrogen.", "The cohesive energy is relative to free atoms, and not to free molecules.", "An organic compound can lie far above the hull and still keep, since its bonds change only over high barriers.", "The groups are judged by their atoms' distances, and leave out bonds to metals.", "A label such as C1 counts that element's sites, in the structure's order.", "The formation energy is relative to graphite, H₂ molecules, O₂ molecules and F₂ molecules.", "Our list of phases has no other structure of this formula, so none was compared.", "In a crystal of molecules, the gap in r²SCAN+rVV10 was typically 35 to 45% narrower than by G₀W₀ in our tests."], "values": {"formation_energy_eV_per_atom": -0.058, "energy_above_hull_meV_per_atom": 247, "cohesive_energy_eV_per_atom": 5.13, "band_gap_eV": 3.8, "gap_is_direct": true, "least_direct_gap_eV": 3.8, "density_g_per_cm3": 1.38, "volume_Å3_per_atom": 9.13, "magnetic_order": "none", "covalent_groups_of_non_metals_per_formula_unit": {"C18H15FO": 1}, "dimensions_of_bonding": 0, "is_polar": true, "nearest_neighbours_Å": {"C–H": 1.08, "C–C": 1.21, "C–F": 1.4, "C–O": 1.44}, "neighbours": {"C1, C3, C6, C8, C13, C14, C15, C16, C17 and C18": "1 H at 1.08 Å and 2 C at 1.39 to 1.41 Å (C–C–C 119 to 121°)", "C2": "3 C (2 at 1.41 and 1 at 1.42 Å)", "C4 and C5": "2 C (1 at 1.21 and 1 at 1.42 to 1.45 Å) (178 to 179° apart)", "C7": "2 H at 1.09 Å (108° apart), 1 O at 1.44 Å and 1 C at 1.54 Å (O–C–C 106°)", "C9": "1 O at 1.44 Å and 3 C (1 at 1.45, 1 at 1.53 and 1 at 1.54 Å)", "C10": "3 C (2 at 1.40 and 1 at 1.53 Å)", "C11": "1 H at 1.09 Å, 1 F at 1.40 Å and 2 C at 1.52 and 1.54 Å", "C12": "2 H at 1.09 Å (108° apart) and 2 C at 1.52 and 1.54 Å (C–C–C 104°)", "H1, H2, H3, H4, H5, H6, H7, H8, H9, H10, H11, H12, H13, H14 and H15": "1 C at 1.08 to 1.09 Å", "O": "2 C at 1.44 Å (107° apart)", "F": "1 C at 1.40 Å"}, "lowest_mixture_of_other_formulas": [{"formula": "CH4", "space_group": "I-43m", "share_of_atoms": 0.429, "formation_energy_eV_per_atom": -0.258, "structure_is_from": "the Materials Project"}, {"formula": "C", "share_of_atoms": 0.429}, {"formula": "(H3O)F", "space_group": "Pnma", "share_of_atoms": 0.143, "formation_energy_eV_per_atom": -1.363, "structure_is_from": "the Materials Project"}], "energy_above_that_mixture_meV_per_atom": 247}, "structure": {"cell": {"a": 5.565, "b": 8.823, "c": 13.222, "beta": 100.02}, "sites": [["C", "2a", 0, 0.0185, 0], ["C", "2a", 0.0263, 0.1988, 0.3909], ["C", "2a", 0.111, 0.0558, 0.428], ["C", "2a", 0.1378, 0.2747, 0.3164], ["C", "2a", 0.2298, 0.3404, 0.2524], ["C", "2a", 0.2621, 0.3071, 0.688], ["C", "2a", 0.2941, 0.44, -0.0027], ["C", "2a", 0.3306, 0.1609, 0.7201], ["C", "2a", 0.3409, 0.4136, 0.1734], ["C", "2a", 0.4289, 0.4263, 0.7063], ["C", "2a", 0.5436, 0.316, 0.1405], ["C", "2a", 0.5481, 0.3696, 0.0319], ["C", "2a", 0.5666, 0.1318, 0.771], ["C", "2a", 0.6668, 0.396, 0.7556], ["C", "2a", 0.7343, 0.2495, 0.7878], ["C", "2a", 0.7214, 0.1907, 0.5007], ["C", "2a", 0.8058, 0.0488, 0.5366], ["C", "2a", 0.8298, 0.2656, 0.4282], ["H", "2a", 0.0666, 0.1284, 0.029], ["H", "2a", 0.0788, 0.3293, 0.6477], ["H", "2a", 0.1884, 0.3857, 0.9298], ["H", "2a", 0.1998, 0.0692, 0.7047], ["H", "2a", 0.2643, 0.0049, 0.4001], ["H", "2a", 0.3064, 0.4389, 0.4816], ["H", "2a", 0.5849, 0.2741, 0.9846], ["H", "2a", 0.5706, 0.2425, 0.5301], ["H", "2a", 0.6202, 0.0177, 0.796], ["H", "2a", 0.6947, 0.4519, 0.0327], ["H", "2a", 0.7192, 0.32, 0.1916], ["H", "2a", 0.7201, 0.0085, 0.0932], ["H", "2a", 0.7643, 0.3761, 0.4003], ["H", "2a", 0.8033, 0.4848, 0.7686], ["H", "2a", 0.9197, 0.2271, 0.8255], ["O", "2a", 0.1621, 0.4178, 0.0805], ["F", "2a", 0.4642, 0.1652, 0.1385]], "relaxed_in": "r²SCAN+rVV10", "before_relaxation": {"source": "a measured one from the Crystallography Open Database", "space_group": "Pc", "cell": {"a": 5.621, "b": 8.981, "c": 13.466, "beta": 98.18}, "sites": [["C", "2a", 0, 0.0122, 0], ["C", "2a", 0.0175, 0.2004, 0.3918], ["C", "2a", 0.1059, 0.063, 0.4274], ["C", "2a", 0.1272, 0.2784, 0.3162], ["C", "2a", 0.2188, 0.3431, 0.2531], ["C", "2a", 0.2574, 0.3066, 0.6889], ["C", "2a", 0.2908, 0.4348, 0.002], ["C", "2a", 0.3268, 0.1633, 0.7202], ["C", "2a", 0.3321, 0.4169, 0.1749], ["C", "2a", 0.4171, 0.4254, 0.7084], ["C", "2a", 0.5336, 0.3235, 0.1419], ["C", "2a", 0.5416, 0.3745, 0.0359], ["C", "2a", 0.555, 0.1375, 0.7719], ["C", "2a", 0.6469, 0.3981, 0.7589], ["C", "2a", 0.713, 0.2546, 0.7909], ["C", "2a", 0.7139, 0.1868, 0.5023], ["C", "2a", 0.8049, 0.0498, 0.538], ["C", "2a", 0.8185, 0.2622, 0.4294], ["H", "2a", 0.0611, 0.1062, 0.0237], ["H", "2a", 0.1006, 0.3235, 0.654], ["H", "2a", 0.2109, 0.3768, 0.9441], ["H", "2a", 0.2175, 0.0828, 0.7062], ["H", "2a", 0.2395, 0.0202, 0.402], ["H", "2a", 0.2991, 0.4597, 0.4814], ["H", "2a", 0.5781, 0.2904, 0.993], ["H", "2a", 0.5799, 0.2288, 0.5278], ["H", "2a", 0.6016, 0.0399, 0.794], ["H", "2a", 0.6643, 0.4531, 0.0338], ["H", "2a", 0.6903, 0.3395, 0.186], ["H", "2a", 0.734, 0.0012, 0.0882], ["H", "2a", 0.7556, 0.3555, 0.405], ["H", "2a", 0.7586, 0.4776, 0.7716], ["H", "2a", 0.8692, 0.2372, 0.8262], ["O", "2a", 0.1581, 0.4217, 0.0863], ["F", "2a", 0.4624, 0.1731, 0.1391]]}}, "measured": ["Measured at 103 K: a = 5.621 Å, b = 8.981 Å, c = 13.466 Å and β = 98.18° (Journal of Organic Chemistry, 2011; COD 4026196). The relaxed volume is 5.0% smaller. In the measured cell, the relaxed fractional coordinates put every atom but H within 0.10 Å of its measured place, and every H within 0.26 Å. A measured place of H is often rough, above all where it was found with X-rays, which hardly see H and put it too near the atom that it is bonded to."], "notes_on_the_results": {"notes": ["DFT reaches this structure both by itself and after a learned potential has taken the relaxation's first steps. No distortion of lower symmetry was looked for, except any that an order of spins or orbitals brings, so the crystal may be unstable against one.", "Its volume ends 5% smaller than in the measured structure from which it began. The calculation leaves out thermal and zero-point expansion.", "The strongest bonds, judged by their lengths, form separate C₁₈H₁₅OF groups, and the shortest contact between those is H–F at 2.14 Å. Between atoms other than H it is C–F at 3.14 Å.", "No moments survive from a start with parallel spins.", "The band gap is direct, at the zone-boundary point k = (0.5, 0.5, 0). Here k is in the reciprocal axes of the conventional cell."]}, "run_times": {"relaxation_and_ground_state": ["The learned potential PET-MAD, first guess at the structure, which DFT may not use (70 atoms): 58 s on 4 vCPUs (AMD EPYC).", "r²SCAN+rVV10 single point, 2 runs (70 atoms, 16 k-points, spin-polarised): 19 s each on 16 vCPUs (AMD EPYC).", "r²SCAN+rVV10 relaxation, 5 runs (70 atoms): from 12 s (12 k-points, 5 steps) to 49 s (16 k-points, 15 steps) on 16 vCPUs, summing to 2.4 min.", "r²SCAN+rVV10 single point with band energies, 3 runs (70 atoms, 16 k-points): from 23 s (bands at 31 k-points) to 33 s (bands at 67 k-points) on 16 vCPUs, summing to 84 s.", "Together these used 75 vCPU-minutes."]}}